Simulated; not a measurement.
{"formula": "VPt", "space_group": "Pmma", "property": "phonon-limited electrical resistivity", "method": {"name": "An attempt at harmonic phonons and their coupling to each spin's electrons by linear response in PBEsol, without spin–orbit coupling", "program": "dft", "known_error": "It leaves out magnons and disorder of the spins, and in our tests it gave 0.24 to 0.79 times the measured resistivities of seven magnets that are ordered at 300 K, and Fe's current a polarisation of 21%, against 77% measured in a film (arXiv:2412.20531)."}, "notes": ["It's in PBEsol since we don't run r²SCAN's linear response on magnets.", "The remaining notes are on the crystal's structure and ground state.", "r²SCAN can give a metal moments that are too large, or that the real one lacks, and can choose the wrong order."], "values": {"resistivity_300K_microohm_cm": null}, "structure": {"cell": {"a": 4.456, "b": 2.699, "c": 4.769}, "sites": [["V", "2e", 0.25, 0, 0.1725], ["Pt", "2f", 0.25, 0.5, 0.6766]], "relaxed_in": "r²SCAN", "starting_structure": "a calculated one from the Materials Project"}, "ground_state": {"method": "r²SCAN", "program": "dft", "energy_above_hull_meV_per_atom": 0, "magnetic_order": "antiferromagnetic"}, "notes_on_the_results": {"notes": ["No value is given. PBEsol loses its moments, so the response would be of another state than the ground state's. Either state may be the real one."]}, "run_times": {"this_property": ["PBEsol single point, 3 runs (8 atoms): from 13 s (96 k-points, spin-polarised) to 43 s (864 k-points, spin-polarised) on 4 vCPUs (Intel Xeon), summing to 73 s.", "PBEsol relaxation (8 atoms, 336 k-points, spin-polarised, 7 steps): 14 s on 16 vCPUs (AMD EPYC).", "Together these used 8.6 vCPU-minutes."]}}